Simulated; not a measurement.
{"series": "infrared bands: dissociative adsorption, as the face changes (reaction: SiH₄(g) → SiH₃* + H*; crystal: Si; cover of the other sites: H; site's atoms: Ge and Ge)", "what_changes": "the face", "about": "These values are gathered from the members' own records, and the series may have further members that aren't given here. A pair of members is compared in the methods that have both. The methods disagree on it if two put it in opposite orders, each by more than any stated margin, and it's otherwise too close to tell if one is within that margin. Signs are counted likewise. A percentage is null where the mean size is within the margin. Agreement between methods doesn't show that they're right.", "quantities": [{"quantity": "the harmonic wavenumber of the mean M–H stretch of MH₃, after the step, in cm⁻¹", "methods_and_checks": ["Plane-wave PAW DFT on slabs in VASP 6.6.1, with each method's force constants at its own minimum, for the atoms around the named group alone. In the quantity's name, M stands for an added group's central atom, A for one of the face's own atoms other than C, N, O or a chalcogen, and Hal for a halogen. A mean is over r²SCAN+rVV10's modes of that motion, by our code's assignment, whatever their phase or intensity, so neither it nor a highest mode need be where a member's band peaks. The other methods' modes are matched to those. Anharmonicity, which these values lack, lowers a stretch of H by about 4%, or more if it's hydrogen-bonded. Against 31 measured bands of groups on semiconductors, r²SCAN+rVV10's wavenumbers (with anharmonicity for stretches of H, and otherwise harmonic) are a median 0.6% off, or 12 cm⁻¹, with 12 too high. 30 are within 6%, and the worst is 7% off. Of 23 differences of 20 cm⁻¹ or more between like bands, 23 have the right sign, and their median error is 30%. That passed our marks, which were a median of 2.5%, nine in ten within 6%, four signs in five, and differences to 50%."], "members": [{"member": "(001)-2×1, at the two atoms of one dimer (bare Ge and bare Ge)", "note": "Here it's the mean Si–H stretch of SiH₃ on Ge.", "r²SCAN+rVV10": 2213.0, "rev-vdW-DF2": 2143.0, "PBEsol": 2145.0}, {"member": "(110), at two bonded surface atoms (bare Ge and bare Ge)", "note": "Here it's the mean Si–H stretch of SiH₃ on Ge.", "r²SCAN+rVV10": 2216.0, "rev-vdW-DF2": 2145.0, "PBEsol": 2142.0}], "agreement": {"margin": 10.0, "all methods": {"on_each_member's_sign": {"agree": 2, "disagree": 0}, "on_each_pair's_order": {"agree": 0, "disagree": 0, "too_close_to_tell": 1}}, "rev-vdW-DF2 against r²SCAN+rVV10": {"on_each_member's_sign": {"agree": 2, "disagree": 0}, "on_each_pair's_order": {"agree": 0, "disagree": 0, "too_close_to_tell": 1}, "mean_difference": -70.5, "mean_absolute_difference_as_percent_of_the_mean_size": 3.2, "mean_absolute_difference_in_changes_between_members_as_percent_of_their_mean_size": null}, "PBEsol against r²SCAN+rVV10": {"on_each_member's_sign": {"agree": 2, "disagree": 0}, "on_each_pair's_order": {"agree": 0, "disagree": 0, "too_close_to_tell": 1}, "mean_difference": -71.0, "mean_absolute_difference_as_percent_of_the_mean_size": 3.2, "mean_absolute_difference_in_changes_between_members_as_percent_of_their_mean_size": null}}}, {"quantity": "the harmonic wavenumber of the mean umbrella of MH₃, after the step, in cm⁻¹", "methods_and_checks": ["Plane-wave PAW DFT on slabs in VASP 6.6.1, with each method's force constants at its own minimum, for the atoms around the named group alone. In the quantity's name, M stands for an added group's central atom, A for one of the face's own atoms other than C, N, O or a chalcogen, and Hal for a halogen. A mean is over r²SCAN+rVV10's modes of that motion, by our code's assignment, whatever their phase or intensity, so neither it nor a highest mode need be where a member's band peaks. The other methods' modes are matched to those. Anharmonicity, which these values lack, lowers a stretch of H by about 4%, or more if it's hydrogen-bonded. Against 31 measured bands of groups on semiconductors, r²SCAN+rVV10's wavenumbers (with anharmonicity for stretches of H, and otherwise harmonic) are a median 0.6% off, or 12 cm⁻¹, with 12 too high. 30 are within 6%, and the worst is 7% off. Of 23 differences of 20 cm⁻¹ or more between like bands, 23 have the right sign, and their median error is 30%. That passed our marks, which were a median of 2.5%, nine in ten within 6%, four signs in five, and differences to 50%."], "members": [{"member": "(001)-2×1, at the two atoms of one dimer (bare Ge and bare Ge)", "note": "Here it's the mean umbrella of SiH₃ on Ge.", "r²SCAN+rVV10": 853.0, "rev-vdW-DF2": 824.0, "PBEsol": 801.0}, {"member": "(110), at two bonded surface atoms (bare Ge and bare Ge)", "note": "Here it's the mean umbrella of SiH₃ on Ge.", "r²SCAN+rVV10": 862.0, "rev-vdW-DF2": 831.0, "PBEsol": 803.0}], "agreement": {"margin": 10.0, "all methods": {"on_each_member's_sign": {"agree": 2, "disagree": 0}, "on_each_pair's_order": {"agree": 0, "disagree": 0, "too_close_to_tell": 1}}, "rev-vdW-DF2 against r²SCAN+rVV10": {"on_each_member's_sign": {"agree": 2, "disagree": 0}, "on_each_pair's_order": {"agree": 0, "disagree": 0, "too_close_to_tell": 1}, "mean_difference": -30.0, "mean_absolute_difference_as_percent_of_the_mean_size": 3.5, "mean_absolute_difference_in_changes_between_members_as_percent_of_their_mean_size": null}, "PBEsol against r²SCAN+rVV10": {"on_each_member's_sign": {"agree": 2, "disagree": 0}, "on_each_pair's_order": {"agree": 0, "disagree": 0, "too_close_to_tell": 1}, "mean_difference": -55.5, "mean_absolute_difference_as_percent_of_the_mean_size": 6.5, "mean_absolute_difference_in_changes_between_members_as_percent_of_their_mean_size": null}}}, {"quantity": "the harmonic wavenumber of the highest heavy-atom stretch of MH₃, after the step, in cm⁻¹", "methods_and_checks": ["Plane-wave PAW DFT on slabs in VASP 6.6.1, with each method's force constants at its own minimum, for the atoms around the named group alone. In the quantity's name, M stands for an added group's central atom, A for one of the face's own atoms other than C, N, O or a chalcogen, and Hal for a halogen. A mean is over r²SCAN+rVV10's modes of that motion, by our code's assignment, whatever their phase or intensity, so neither it nor a highest mode need be where a member's band peaks. The other methods' modes are matched to those. Anharmonicity, which these values lack, lowers a stretch of H by about 4%, or more if it's hydrogen-bonded. Against 31 measured bands of groups on semiconductors, r²SCAN+rVV10's wavenumbers (with anharmonicity for stretches of H, and otherwise harmonic) are a median 0.6% off, or 12 cm⁻¹, with 12 too high. 30 are within 6%, and the worst is 7% off. Of 23 differences of 20 cm⁻¹ or more between like bands, 23 have the right sign, and their median error is 30%. That passed our marks, which were a median of 2.5%, nine in ten within 6%, four signs in five, and differences to 50%."], "members": [{"member": "(001)-2×1, at the two atoms of one dimer (bare Ge and bare Ge)", "note": "Here it's the highest heavy-atom stretch of SiH₃ on Ge.", "r²SCAN+rVV10": 353.0, "rev-vdW-DF2": 337.0, "PBEsol": 342.0}, {"member": "(110), at two bonded surface atoms (bare Ge and bare Ge)", "note": "Here it's the highest heavy-atom stretch of SiH₃ on Ge.", "r²SCAN+rVV10": 341.0, "rev-vdW-DF2": 327.0, "PBEsol": 333.0}], "agreement": {"margin": 10.0, "all methods": {"on_each_member's_sign": {"agree": 2, "disagree": 0}, "on_each_pair's_order": {"agree": 0, "disagree": 0, "too_close_to_tell": 1}}, "rev-vdW-DF2 against r²SCAN+rVV10": {"on_each_member's_sign": {"agree": 2, "disagree": 0}, "on_each_pair's_order": {"agree": 0, "disagree": 0, "too_close_to_tell": 1}, "mean_difference": -15.0, "mean_absolute_difference_as_percent_of_the_mean_size": 4.3, "mean_absolute_difference_in_changes_between_members_as_percent_of_their_mean_size": 16.7}, "PBEsol against r²SCAN+rVV10": {"on_each_member's_sign": {"agree": 2, "disagree": 0}, "on_each_pair's_order": {"agree": 0, "disagree": 0, "too_close_to_tell": 1}, "mean_difference": -9.5, "mean_absolute_difference_as_percent_of_the_mean_size": 2.7, "mean_absolute_difference_in_changes_between_members_as_percent_of_their_mean_size": 25.0}}}]}